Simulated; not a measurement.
{"formula": "C12H7Br3O", "space_group": "P-1", "property": "orbital make-up of the electronic states", "method": {"name": "r²SCAN+rVV10, with Löwdin's projections of the states", "program": "our DFT code", "known_error": "In our tests on 61 crystals, our DFT code and VASP agreed within 0.05 eV on a centre and 1 point on a share nine times in ten, but another choice of orbitals often changes a share by 10 to 60% of itself, and typically moves a centre by 0.1 eV, or by 0.3 for an early metal's d and 0.7 for a metal's p."}, "notes": ["Our DFT code projects the states on free atoms' orbitals, made orthogonal by Löwdin's method, and our own script averages over energy, so counts and shares are approximate.", "A shell's centre is the mean energy of the middle 80% of its filled states, over all its element's atoms, and its marks are the means around their 10% and 90% points. Its count includes its share of the bonds, so a formally empty shell has one too.", "What a shell has below the lowest energy that is counted, as in the 2s bands of N, O and F, is left out, so its count can be short.", "Energies are from the valence-band top, and states are counted down to −12 eV. A shell may have gaps between its marks, so its centre is a mean and needn't be a level. Weight in a distant band can pull a mark far out, and the centre too.", "The shares of the highest filled and the lowest empty state are means over any states that are degenerate with them. Those within 0.3 eV can differ, since a flatter band nearby can outweigh that state.", "The rest of the states lies in shells that aren't named, such as most elements' outer s, or in no orbital, as between the atoms.", "These states are calculated without spin–orbit coupling, which would split Br 4p.", "The remaining notes are on the crystal's structure and ground state.", "In a crystal of molecules, the gap in r²SCAN+rVV10 was typically 35 to 45% narrower than by G₀W₀ in our tests."], "structure": {"cell": {"a": 5.962, "b": 9.826, "c": 11.244, "alpha": 109.13, "beta": 100.95, "gamma": 99.01}, "sites": [["C", "2i", 0.0123, 0.2838, 0.0626], ["C", "2i", 0.0388, 0.8761, 0.5921], ["C", "2i", 0.059, 0.1985, 0.9487], ["C", "2i", 0.0336, 0.2773, 0.4573], ["C", "2i", 0.0618, 0.8103, 0.1738], ["C", "2i", 0.0877, 0.0416, 0.3321], ["C", "2i", 0.1604, 0.6384, 0.9482], ["C", "2i", 0.231, 0.348, 0.4325], ["C", "2i", 0.2344, 0.7302, 0.1795], ["C", "2i", 0.2847, 0.6433, 0.0676], ["C", "2i", 0.2875, 0.1095, 0.308], ["C", "2i", 0.3583, 0.2636, 0.3589], ["H", "2i", 0.0651, 0.6583, 0.4839], ["H", "2i", 0.1059, 0.2873, 0.1564], ["H", "2i", 0.192, 0.9329, 0.5738], ["H", "2i", 0.285, 0.4679, 0.4698], ["H", "2i", 0.3857, 0.044, 0.2497], ["H", "2i", 0.4211, 0.5836, 0.0751], ["H", "2i", 0.5129, 0.3165, 0.3389], ["O", "2i", 0.006, 0.8891, 0.2841], ["Br", "2i", 0.2356, 0.5243, 0.7955], ["Br", "2i", 0.2868, 0.0861, 0.9582], ["Br", "2i", 0.4087, 0.7443, 0.3435]], "relaxed_in": "r²SCAN+rVV10", "starting_structure": "a measured one from the Crystallography Open Database"}, "values": {"filled_shells": {"C 2p": {"electrons_per_atom": 2.7, "centre_eV": -4.75, "lower_mark_eV": -9.4, "upper_mark_eV": -0.6}, "H 1s": {"electrons_per_atom": 0.7, "centre_eV": -5.68, "lower_mark_eV": -9.6, "upper_mark_eV": -3.0}, "O 2p": {"electrons_per_atom": 4.3, "centre_eV": -4.89, "lower_mark_eV": -9.8, "upper_mark_eV": -1.0}, "Br 4p": {"electrons_per_atom": 5.0, "centre_eV": -2.41, "lower_mark_eV": -5.6, "upper_mark_eV": -0.9}}, "shares_within_0.3_eV_of_the_valence_band_top_percent": {"C 2p": 69, "Br 4p": 16, "O 2p": 14, "the rest": 1}, "shares_within_0.3_eV_of_the_conduction_band_bottom_percent": {"C 2p": 47, "Br 4p": 26, "H 1s": 2, "O 2p": 1, "the rest": 24}, "shares_of_the_highest_filled_state_percent": {"C 2p": 64, "Br 4p": 22, "O 2p": 12, "the rest": 2}, "shares_of_the_lowest_empty_state_percent": {"Br 4p": 35, "C 2p": 28, "H 1s": 5, "O 2p": 1, "the rest": 31}}, "ground_state": {"method": "r²SCAN+rVV10", "program": "our DFT code", "energy_above_hull_meV_per_atom": 254, "magnetic_order": "none"}, "notes_on_the_results": {"notes": ["The remaining notes are on the crystal's structure and ground state.", "Its volume ends 7% smaller than in the measured structure from which it began. The calculation leaves out thermal and zero-point expansion."]}, "run_times": {"this_property": ["Our DFT code, r²SCAN+rVV10 single point with density of states (46 atoms, 45 k-points, 360-point k-mesh for the density of states): 98 s on 16 vCPUs (AMD EPYC)."]}}